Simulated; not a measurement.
{"material": "C2/m NbSb₂(20-1) on Pm-3m TbHg(100)", "family": "joints between two conductors", "design": {"substrate": "TbHg", "film": "NbSb2", "fit": 1}, "method": "One abrupt interface between two stoichiometric slabs in vacuum, at 0 K, with the film strained to the substrate. Indices are on the axes of each space group's standard setting. Each crystal was relaxed beforehand in r²SCAN+rVV10 in VASP. The learned potential PET-MAD ranked its faces and endings, and with D3 chose the arrangement, and but for magnetic metals and some other magnets set the film's thinning and inner displacements and each slab's far face, which DFT holds as they are. r²SCAN+rVV10 in our DFT code (PAW, 480 eV, dipole correction) relaxed up to 6 Å on each side of the interface, and the same atoms of each slab alone, for up to three pairs of endings. The values are those of the pair with the highest work of separation less the cost of its two cuts, which is the potential's less what the bare slabs gain in DFT.", "check_against_measurements": {"summary": "The works were compared with published values for 30 pairs. The 6 pairs of solid elements, whose values rest on estimated surface energies, were 0.27 J/m² off (root mean square), but the 24 of a metal on a carbide, nitride or boride, mostly measured as liquid drops and then raised by 28% (the median by which the solid metals' calculated surface energies exceed their liquids' measured surface tensions), were 1.3 J/m² too high on average, and their differences hardly beat predicting none (1.15 against 1.26 J/m²). The work functions of 41 faces, nearly all of elements, were 0.31 eV off, and 0.11 eV too low on average. Works between other compounds, and the distance, are unchecked. About a fifth of the library was added after this comparison: most of its magnets, ordered alloys and semimetals, every crystal of over 24 atoms, and those with Pr, Nd or a noble gas.", "properties": {"work of separation": {"bar": "missed, with an error in a change of 1.18 J/m², against a bar of 0.45 and 1.44 for predicting no change", "least_change_taken_as_resolved": "1.45 J/m²"}, "contact potential": {"bar": "missed, with an error in a change of 0.41 eV, against a bar of 0.30 and 0.82 for predicting no change", "least_change_taken_as_resolved": "0.45 eV"}}}, "known_limit": "Where our DFT code holds a lanthanide's 4f shell in the core, it uses pslibrary's PAW files with an added f projector. That projector was set by agreement with VASP, so a repeat in VASP isn't wholly independent.", "warnings": ["The 4f electrons of Tb are held in the core, as for a trivalent atom, by pslibrary's PAW files with an added f projector that was set by agreement with VASP.", "Nothing tests how far the two crystals would react in time, or whether this interface could be grown. Other faces, endings or oxygen contents can give very different values."], "caution": "Some of these results are doubtful; see the notes after them.", "substrate": {"formula": "TbHg", "space_group": "Pm-3m", "lattice_lengths_A": [3.695, 3.695, 3.695], "face": "(100)", "cells_in_the_ending": 1, "outer_planes_before_relaxing": "Tb, Hg at 1.8 Å", "on_the_relaxed_bare_face": "each element's outermost atom lies at a depth of 0.0 Å for Tb and 1.6 Å for Hg", "bare_work_function_eV": 3.37}, "film": {"formula": "NbSb2", "space_group": "C2/m", "lattice_lengths_A": [10.262, 3.658, 8.371], "face": "(20-1)", "cells_in_the_ending": 1, "outer_planes_before_relaxing": "Sb, Sb at 0.3 Å, Nb at 1.0 Å, Nb at 2.1 Å", "on_the_relaxed_bare_face": "each element's outermost atom lies at a depth of 0.0 Å for Sb and 1.0 Å for Nb", "note": "The lattice lengths are the unstrained crystal's, and the bare levels the strained film's.", "bare_work_function_eV": 4.8}, "fit": "2 cells of NbSb₂(20-1) on 4 of TbHg(100), with [010] along [010], in 54.6 Å² and 68 atoms; the film is strained by +1.2% and +1.0% in the plane and −0.4% along its normal", "values": {"work_of_separation_J_per_m2": 2.9, "shortest_distance_across_A": 2.94, "contact_potential_eV": 1.43}, "standard_errors": {}, "definitions": {"work_of_separation_J_per_m2": "The energy to part the interface into two relaxed slabs, with the film still strained.", "shortest_distance_across_A": "The shortest distance between an atom of the substrate and one of the film.", "contact_potential_eV": "The film's work function less the substrate's, on the bare faces that join."}, "search": ["the learned potential PET-MAD, with D3's dispersion, relaxed 32 placings of 2 pairs of endings, and has a work of separation of 3.04 J/m² for this one", "TbHg ends, before relaxing and in one cell of its face, in Tb, Hg at 1.8 Å", "NbSb₂ ends, before relaxing and in one cell of its face, in Sb, Sb at 0.3 Å, Nb at 1.0 Å, Nb at 2.1 Å", "the potential has no spin, and was given Y in place of Tb"], "other_endings": [], "bonding": "shortest distance across 2.94 Å (Sb–Tb, the film's atom first); contacts within 1.17 times their covalent radii and 0.7 Å of both atoms' shortest: Sb–Tb 22.0 per nm² at 2.94–3.72 Å, Nb–Tb 3.7 per nm² at 3.28–3.63 Å", "structure": {"cell_A": [[3.695, 0.0, 0.0], [0.0, 14.779, 0.0], [0.0, 0.0, 40.96]], "symbols": "Hg Tb Hg Tb Hg Tb Hg Tb Hg Tb Hg Tb Hg Tb Hg Tb Hg Tb Hg Tb Hg Tb Hg Tb Hg Tb Hg Tb Hg Tb Hg Tb Sb Sb Nb Nb Sb Sb Sb Sb Nb Nb Sb Sb Sb Sb Nb Nb Sb Sb Sb Sb Nb Nb Sb Sb Sb Sb Nb Nb Sb Sb Sb Sb Nb Nb Sb Sb", "substrate_atoms": 32, "positions_from_the_learned_potential_A": [[1.85, 1.84, 6.5], [3.69, 14.77, 8.16], [1.85, 1.85, 10.04], [0.0, 0.0, 11.88], [1.85, 1.85, 13.73], [3.68, 14.67, 15.5], [1.85, 1.64, 17.21], [3.66, 0.25, 19.34], [1.85, 5.53, 6.5], [3.69, 3.69, 8.16], [1.85, 5.55, 10.04], [0.0, 3.69, 11.88], [1.85, 5.54, 13.73], [3.68, 3.69, 15.71], [1.85, 5.76, 17.21], [1.77, 3.7, 19.36], [1.85, 9.23, 6.5], [3.69, 7.38, 8.16], [1.85, 9.24, 10.04], [0.0, 7.39, 11.88], [1.85, 9.24, 13.73], [0.0, 7.47, 15.48], [1.86, 9.19, 17.42], [3.67, 7.26, 19.3], [1.85, 12.92, 6.5], [3.69, 11.08, 8.16], [1.85, 12.94, 10.04], [0.0, 11.08, 11.88], [1.85, 12.93, 13.73], [0.01, 11.09, 15.62], [1.81, 13.02, 17.55], [3.66, 11.11, 19.28], [1.8, 10.21, 34.46], [1.8, 14.32, 34.21], [3.64, 12.22, 33.41], [1.8, 1.88, 32.33], [3.65, 14.57, 31.79], [1.8, 11.36, 31.4], [3.65, 9.45, 29.43], [3.65, 13.65, 29.11], [1.8, 11.54, 28.48], [3.65, 1.18, 27.33], [1.8, 13.86, 26.71], [3.65, 10.67, 26.39], [3.65, 1.37, 24.43], [1.8, 12.93, 24.05], [3.65, 10.84, 23.43], [1.79, 0.48, 22.38], [3.65, 13.14, 21.58], [1.8, 9.76, 21.34], [3.64, 2.82, 34.46], [3.65, 6.93, 34.21], [1.8, 4.83, 33.41], [3.65, 9.27, 32.33], [1.8, 7.18, 31.79], [3.65, 3.97, 31.4], [1.8, 2.06, 29.43], [1.8, 6.26, 29.11], [3.65, 4.15, 28.48], [1.8, 8.57, 27.33], [3.65, 6.47, 26.71], [1.8, 3.28, 26.39], [1.8, 8.79, 24.47], [3.64, 5.54, 24.06], [1.79, 3.47, 23.43], [3.65, 7.89, 22.48], [1.81, 5.92, 21.47], [3.63, 2.49, 21.45]], "relaxed_positions_A": [[1.85, 1.84, 6.5], [3.69, 14.77, 8.16], [1.85, 1.85, 10.04], [0.0, 0.0, 11.88], [1.85, 1.85, 13.73], [3.69, 14.69, 15.49], [1.84, 1.65, 17.2], [3.67, 0.23, 19.29], [1.85, 5.53, 6.5], [3.69, 3.69, 8.16], [1.85, 5.55, 10.04], [0.0, 3.69, 11.88], [1.85, 5.54, 13.73], [3.69, 3.69, 15.72], [1.85, 5.75, 17.22], [1.79, 3.69, 19.39], [1.85, 9.23, 6.5], [3.69, 7.38, 8.16], [1.85, 9.24, 10.04], [0.0, 7.39, 11.88], [1.85, 9.24, 13.73], [0.0, 7.47, 15.49], [1.85, 9.21, 17.4], [3.67, 7.32, 19.27], [1.85, 12.92, 6.5], [3.69, 11.08, 8.16], [1.85, 12.94, 10.04], [0.0, 11.08, 11.88], [1.85, 12.93, 13.73], [0.0, 11.1, 15.6], [1.83, 13.01, 17.48], [3.66, 11.11, 19.27], [1.79, 10.17, 34.53], [1.8, 14.28, 34.29], [3.64, 12.18, 33.49], [1.8, 1.84, 32.41], [3.65, 14.53, 31.87], [1.8, 11.32, 31.48], [3.65, 9.41, 29.51], [3.65, 13.61, 29.18], [1.8, 11.5, 28.56], [3.65, 1.14, 27.41], [1.8, 13.82, 26.79], [3.65, 10.63, 26.46], [3.65, 1.38, 24.49], [1.8, 12.93, 24.06], [3.65, 10.82, 23.44], [1.8, 0.48, 22.43], [3.65, 13.16, 21.57], [1.81, 9.76, 21.36], [3.64, 2.78, 34.53], [3.65, 6.89, 34.29], [1.8, 4.79, 33.49], [3.65, 9.23, 32.41], [1.8, 7.14, 31.87], [3.64, 3.93, 31.48], [1.8, 2.02, 29.51], [1.8, 6.22, 29.18], [3.65, 4.11, 28.56], [1.8, 8.53, 27.41], [3.65, 6.43, 26.79], [1.8, 3.24, 26.46], [1.8, 8.8, 24.52], [3.65, 5.53, 24.07], [1.8, 3.45, 23.46], [3.65, 7.88, 22.51], [1.81, 5.94, 21.47], [3.64, 2.48, 21.48]], "largest_force_eV_per_A": 0.062}, "notes_on_the_results": {"warnings": ["NbSb₂ has few states at its Fermi level, which its faces, strain or doping can therefore move, and it's calculated without spin–orbit coupling.", "The joined cell has rearranged, moving an atom of Tb in TbHg by 1.8 Å, and another search could end elsewhere.", "The crystals have begun to react or mix, and the values include that. These atoms have lost at least half of their shortest bonds to their own crystal, and are bonded to the other: 1 Tb of TbHg (from Hg to Sb)."]}, "run_times": ["structure search with the learned potential PET-MAD and D3 (68 atoms): 132 s on 16 vCPUs (AMD EPYC).", "r²SCAN+rVV10 relaxation of a slab in our DFT code, 2 runs (36 to 68 atoms): 56 to 135 s each on 16 vCPUs (AMD EPYC).", "r²SCAN+rVV10 single point of a slab in our DFT code (68 atoms): 315 s on 60 vCPUs (Intel Xeon).", "r²SCAN+rVV10 relaxation of a slab in our DFT code (32 atoms): 128 s on 16 vCPUs (AMD EPYC).", "r²SCAN+rVV10 single point of a slab in our DFT code (32 atoms): 232 s on 16 vCPUs (AMD EPYC).", "r²SCAN+rVV10 single point of a slab in our DFT code (36 atoms): 83 s on 16 vCPUs (AMD EPYC)."]}